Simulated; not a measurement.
{"formula": "NaLa2USe6", "space_group": "R3", "property": "Bader charges", "method": {"name": "r²SCAN+rVV10, with Bader's analysis of the density", "program": "our DFT code", "known_error": "In our tests on over 100 crystals, our DFT code's and VASP's mean charges of an element differed by 0.01 e in the median, and by about 0.3 e at most, in perchlorates, where our DFT code's match a calculation with all the electrons."}, "notes": ["A Bader charge is not an oxidation state: in a salt it's usually smaller, and in an alloy it also counts how the atoms share the space.", "Our own script averages the atoms' charges, and gives any maximum of the density on a bond between two like atoms of a non-metal or metalloid to those atoms.", "The values leave out spin–orbit coupling.", "The remaining notes are on the crystal's structure and ground state.", "A partly filled 5f shell has several states in r²SCAN, and a calculation can end in one that is up to 0.1 eV per atom above the lowest, with another gap and another ranking of the magnetic orders.", "The ground state's moments on uranium are the spins alone, without the orbital moments that spin–orbit coupling brings. The real moments on uranium, and their order, may be quite different, or they may vanish.", "r²SCAN puts the filled 5f levels of uranium too high and the empty ones too low, so the real gap may be much wider than r²SCAN's.", "With spin–orbit coupling a gap in r²SCAN+rVV10 is usually too narrow, so it needn't be nearer the real one than the gap without.", "r²SCAN+rVV10 can choose the wrong magnetic order, or give one to a crystal that really has none."], "caution": "The crystal's structure or ground state is in some doubt; see the notes after the results.", "values": {"mean_charges_e": {"Na": 0.85, "La": 1.89, "U": 2.02, "Se": -1.11}, "mean_basin_volumes_Å3": {"Na": 9.4, "La": 23.5, "U": 19.6, "Se": 38.0}}, "structure": {"cell": {"a": 7.42, "c": 19.136}, "sites": [["Na", "3a", 0, 0, 0], ["La", "3a", 0, 0, 0.2072], ["La", "3a", 0, 0, 0.7188], ["U", "3a", 0, 0, 0.5125], ["Se", "9b", 0.0104, 0.7178, 0.6028], ["Se", "9b", 0.0466, 0.3314, 0.1029]], "relaxed_in": "r²SCAN+rVV10", "starting_structure": "a calculated one from the Alexandria database"}, "ground_state": {"method": "r²SCAN+rVV10", "program": "our DFT code", "energy_above_hull_meV_per_atom": 115, "magnetic_order": "antiferromagnetic"}, "notes_on_the_results": {"notes": ["The remaining notes are on the crystal's structure and ground state.", "The ground state's band edges weren't searched for again with spin–orbit coupling, so its gap with that may be too wide."]}, "run_times": {"this_property": ["Our DFT code, r²SCAN+rVV10 single point with Bader charges (20 atoms, 64 k-points, spin-polarised): 75 s on 16 vCPUs (Intel Xeon)."]}}